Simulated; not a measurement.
{"formula": "Fe4O(PO4)2", "space_group": "P2_1/c", "property": "effective masses", "method": {"name": "r²SCAN+U without spin–orbit coupling or phonons, as the bare bands' conductivity masses, averaged over each edge's carriers at 300 K", "program": "The DFT code and BoltzTraP2 26.3.1"}, "notes": ["A carrier's mass is the harmonic mean over directions.", "The distance to the next band is the least at one k-point, among the states within 0.1 eV of the edge.", "A density-of-states mass is that of one band with both spins which would hold as many carriers.", "The moments are held in their order, which a real crystal may have lost at 300 K. Another order, even of nearly the same energy, can halve or double a heavy mass.", "Values are capped at 50 mₑ. A heavier mass is only rough, and the interpolation's noise can make it far too light.", "These masses can depend strongly on the U, and with the same U two codes differed by a quarter in one of our tests. Real carriers in such a crystal may hop as small polarons, which are left out.", "The remaining notes are on the crystal's structure and ground state.", "In our tests on oxides, the gap in r²SCAN with a U missed measured ones by 0.5 eV on average, and was about as often too wide as too narrow.", "r²SCAN+U can choose the wrong magnetic order, or give one to a crystal that really has none."], "caution": "Some of these results are doubtful; see the notes after them.", "values": {"electron_mass_mₑ": 0.84, "electron_masses_by_direction_mₑ": {"at 18° from the normal to the ab plane": 0.76, "along b": 0.87, "at 18° from a": 0.92}, "electron_density_of_states_mass_mₑ": 0.55, "effective_density_of_conduction_states_at_300_K_per_cm3": 1e+19, "conduction_bottom_at": "Γ", "distance_to_the_next_conduction_band_of_its_spin_eV": 0.25, "distance_to_the_conduction_bottom_of_the_other_spin_eV": 0.05, "hole_mass_mₑ": "over 50", "hole_masses_by_direction_mₑ": {"at 25° from the normal to the bc plane": "over 50", "along b": "over 50", "at 6° from [10−1]": "over 50"}, "hole_density_of_states_mass_mₑ": 11, "effective_density_of_valence_states_at_300_K_per_cm3": 9.2e+20, "valence_top_at": "Γ", "distance_to_the_next_valence_band_of_its_spin_eV": 0.0, "distance_to_the_valence_top_of_the_other_spin_eV": 0.43}, "structure": {"cell": {"a": 6.608, "b": 11.323, "c": 9.326, "beta": 104.19}, "sites": [["Fe", "4e", 0.0271, 0.1329, 0.3189], ["Fe", "4e", 0.2698, 0.119, 0.7505], ["Fe", "4e", 0.3218, 0.6037, 0.4665], ["Fe", "4e", 0.4511, 0.5935, 0.1195], ["P", "4e", 0.2033, 0.1721, 0.075], ["P", "4e", 0.2601, 0.6285, 0.8149], ["O", "4e", 0.0059, 0.1071, 0.0845], ["O", "4e", 0.0397, 0.6689, 0.742], ["O", "4e", 0.1684, 0.2013, 0.5146], ["O", "4e", 0.2564, 0.5581, 0.2383], ["O", "4e", 0.2702, 0.5064, 0.8959], ["O", "4e", 0.3236, 0.1949, 0.2398], ["O", "4e", 0.3355, 0.0969, 0.9928], ["O", "4e", 0.3655, 0.712, 0.9433], ["O", "4e", 0.3899, 0.6179, 0.6986]], "relaxed_in": "r²SCAN+U (U = 2.5 eV on Fe)", "starting_structure": "a measured one from the Crystallography Open Database"}, "ground_state": {"method": "r²SCAN+U", "program": "dft", "energy_above_hull_meV_per_atom": 5, "magnetic_order": "ferrimagnetic"}, "notes_on_the_results": {"notes": ["Holes, whose edge lies at Γ: 53 mₑ at 25° from the normal to the bc plane, 62 along b and 170 at 6° from [10−1], with a harmonic mean of 74. Their density-of-states mass, that of one band with both spins which would hold as many carriers as all their valleys do, is 11.0 mₑ. At the edge's own wavevector, the next band of its spin lies 0.05 eV lower. Among the states within 0.1 eV of the edge, that vertical distance falls to zero. The other spin's edge lies about 0.43 eV lower.", "The remaining notes are on the crystal's structure and ground state.", "The lowest calculated mixture of competing phases rests on the fitted energy of Fe, with which that metal's compounds are usually off by 0.1 eV for each of its atoms, and seldom by over 0.3. Alloys and other metal-rich compounds of Fe are left out in r²SCAN+U, and one of them might lower the mixture."], "on_the_method": {"known_error": "We have no test on magnets or on bands as narrow as its holes', whose masses depend strongly on the functional and the U, and whose real carriers often hop as small polarons."}}, "run_times": {"this_property": ["r²SCAN+U single point with band energies, 9 runs (60 atoms, 60 k-points, spin-polarised): from 1.8 min (bands at 32 k-points) to 5.1 min (bands at 136 k-points) on 16 vCPUs (AMD EPYC), summing to 33 min.", "BoltzTraP2, band interpolation and Boltzmann transport (60 atoms, 22 bands, 245 irreducible k-points): 6 s on 4 vCPUs (Intel Xeon).", "Together these used 8.8 vCPU-hours."]}}